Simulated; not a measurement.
{"formula": "Zr5Ga", "space_group": "P4/mmm", "property": "plasma frequency and Fermi velocity", "method": {"name": "r²SCAN", "program": "The DFT code and BoltzTraP2 26.3.1", "known_error": "In our tests on 28 metals, its plasma frequencies missed the measured ones by 13% in the median and were mostly too high, most of all in the magnets Fe and FeSn, at 1.7 and 2.6 times the measured."}, "notes": ["BoltzTraP2 interpolated the bands from 363 irreducible k-points. The sums over the Fermi surface are at 300 K, without spin–orbit coupling. The plasma frequency is Drude's, unscreened. All electrons are taken to have one mean free path λ, which isn't calculated. Correlations that make electrons heavier are left out."], "caution": "The crystal's structure or ground state is in some doubt; see the notes after the results.", "values": {"plasma_frequency_eV": 4.21, "rms_fermi_velocity_1e5_m_per_s": 3.64, "resistivity_times_mean_free_path_1e-16_ohm_m2": 10.9, "lowest_plasma_frequency_eV": 3.15, "highest_plasma_frequency_eV": 4.65, "resistivity_times_mean_free_path_along_best_axis_1e-16_ohm_m2": 8.82, "resistivity_times_mean_free_path_along_worst_axis_1e-16_ohm_m2": 21.1}, "structure": {"cell": {"a": 3.196, "c": 12.864}, "sites": [["Zr", "1a", 0, 0, 0], ["Zr", "2g", 0, 0, 0.3542], ["Zr", "2h", 0.5, 0.5, 0.1763], ["Ga", "1d", 0.5, 0.5, 0.5]], "relaxed_in": "r²SCAN", "starting_structure": "a calculated one from the Alexandria database"}, "ground_state": {"method": "r²SCAN", "program": "dft", "energy_above_hull_meV_per_atom": 115, "magnetic_order": "none"}, "notes_on_the_results": {"notes": ["The plasma frequency is 4.65 eV in the ab plane and 3.15 along c, with a root mean square of 4.21. On their own k-mesh, these sums have 1.12 states per eV and atom at the Fermi level.", "The resistivity times λ is 8.82 × 10⁻¹⁶ Ω m² in the ab plane and 21.1 along c, with a harmonic mean of 10.9.", "The remaining notes are on the crystal's structure and ground state.", "Another structure of this formula, one from Alexandria in space group Cmmm, lies 45 meV per atom below the crystal."]}, "run_times": {"this_property": ["r²SCAN single point with band energies, 2 runs (6 atoms, 324 k-points): 16 s (bands at 72 k-points) and 18 s (bands at 162 k-points) on 4 vCPUs (Intel Xeon).", "r²SCAN single point with band energies, 3 runs (6 atoms, 324 k-points): from 4 s (bands at 363 k-points) to 12 s (bands at 320 k-points) on 16 vCPUs, summing to 25 s.", "BoltzTraP2, band interpolation and Boltzmann transport, 3 runs (6 atoms, 7 bands): from 4 s (162 irreducible k-points) to 5 s (363 irreducible k-points) on 4 vCPUs (AMD EPYC), summing to 14 s.", "Together these used 9.9 vCPU-minutes."]}}